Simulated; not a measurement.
{"material": "amorphous La₆₆Si₁₉Zr₁₅ oxide", "nominal_atomic_percent": {"La": 24.72, "O": 62.55, "Si": 7.12, "Zr": 5.62}, "how_its_cells_were_made": "The learned potential PET-MAD-S 1.6 cooled 6 melts of about 98 atoms (starting temperature 3400 to 4100 K) at 80 to 230 K/ps, with its pressure corrected to DFT's, to 45% of their starting temperature, and then to 300 K in a few ps. VASP, in r²SCAN+rVV10 without spin, then relaxed each glass's atoms and volume at 0 K. Springs kept the hot anions from pairing. So fast a quench leaves more disorder than a real glass has, and the composition may really crystallise or unmix.", "cell": "Number 6 of 6. One cell's values scatter about the glass's.", "atoms_in_the_cell": {"La": 24, "O": 60, "Si": 7, "Zr": 5}, "structure": {"method": "A learned potential's quench, last relaxed in r²SCAN+rVV10 by our DFT code.", "cubic_cell_side_angstrom": 11.467, "positions_angstrom": {"La": [[9.76, 1.87, 10.75], [5.99, 8.29, 9.43], [0.86, 0.33, 8.77], [10.69, 3.63, 7.63], [6.8, 0.24, 2.29], [1.45, 8.48, 10.01], [5.3, 3.7, 2.52], [1.62, 5.28, 4.59], [2.67, 9.85, 3.23], [8.51, 0.83, 6.91], [9.64, 3.1, 4.2], [4.28, 11.17, 7.62], [7.76, 6.6, 2.58], [3.83, 0.04, 11.34], [5.96, 2.51, 10.28], [7.04, 5.5, 6.42], [0.7, 9.14, 6.17], [10.85, 5.67, 11.4], [6.7, 9.2, 5.69], [9.48, 8.35, 8.4], [3.2, 5.89, 0.78], [1.47, 2.41, 1.99], [9.4, 9.31, 0.62], [3.38, 3.33, 7.67]], "O": [[10.06, 7.29, 1.9], [0.77, 2.96, 4.12], [3.09, 3.55, 1.26], [11.28, 7.31, 4.27], [8.0, 11.39, 0.19], [8.14, 9.79, 9.65], [2.74, 1.05, 3.84], [4.72, 8.92, 7.57], [10.73, 0.1, 1.78], [10.47, 7.71, 10.4], [5.4, 1.61, 0.84], [3.97, 1.65, 9.24], [5.29, 6.98, 5.9], [7.18, 8.33, 0.68], [4.97, 4.65, 10.68], [5.79, 10.84, 10.08], [6.09, 8.22, 3.49], [0.88, 6.0, 2.23], [8.62, 9.95, 2.81], [6.55, 11.16, 6.91], [7.87, 2.88, 0.23], [1.88, 11.22, 6.69], [0.77, 8.75, 2.22], [2.8, 7.63, 5.07], [5.38, 1.67, 3.77], [5.66, 4.1, 8.19], [0.52, 10.82, 4.37], [10.27, 1.5, 8.49], [2.68, 10.55, 9.6], [8.57, 5.39, 0.68], [10.59, 1.28, 5.47], [10.77, 4.98, 5.39], [4.8, 10.35, 1.78], [11.27, 9.83, 8.17], [1.92, 11.25, 1.38], [4.38, 6.37, 8.74], [3.94, 1.75, 6.05], [10.62, 7.19, 6.72], [1.94, 8.06, 7.81], [10.43, 3.96, 9.84], [2.73, 5.29, 6.63], [7.53, 7.8, 7.28], [6.9, 6.1, 9.34], [4.47, 10.84, 4.89], [7.88, 3.9, 2.69], [3.57, 5.04, 3.49], [8.72, 6.53, 4.85], [0.0, 10.31, 11.03], [3.56, 7.82, 2.45], [7.72, 1.04, 9.35], [6.19, 5.26, 4.25], [0.63, 1.33, 11.3], [1.55, 6.31, 10.78], [4.25, 8.17, 11.16], [8.65, 3.32, 6.41], [5.48, 6.21, 1.83], [10.18, 3.39, 1.44], [1.22, 2.4, 7.14], [8.51, 1.04, 3.83], [9.2, 10.21, 5.68]], "Si": [[5.5, 5.32, 9.3], [8.62, 3.89, 1.24], [0.06, 7.38, 2.59], [0.44, 11.37, 0.69], [7.38, 11.13, 10.16], [10.24, 6.51, 5.32], [4.21, 0.96, 4.63]], "Zr": [[5.3, 8.41, 1.39], [9.87, 11.01, 3.95], [4.67, 6.72, 3.95], [1.14, 1.2, 5.36], [3.54, 7.21, 7.01]]}}, "density": {"method": "The volume that VASP's r²SCAN+rVV10 gave after the learned potential's quench.", "known_error": "It was 4% from the measured density (root mean square) in 45 oxide glasses and dense films.", "g_per_cm3": 5.45}, "thermal_conductivity": {"method": "Calculated by the harmonic theory of Allen and Feldman, in r²SCAN+rVV10 without spin, by our plane-wave PAW DFT code. That relaxed the cell's atoms again at its volume, to 0.003 eV/Å, and found its force constants by perturbation theory, at 500 eV and Γ. They were interpolated to 4×4×4 wavevectors, with the long-ranged forces of the Born charges. A mode's diffusivity sums its couplings to the others by the heat flux, and we gave that sum's delta function a Gaussian's standard deviation of 0.95 meV, which is four spacings of the lower half of the modes. The modes have Bose–Einstein statistics, and the structure is frozen at every temperature. Anharmonicity, the long free paths of sound waves, any electrons' heat and a film's interfaces are left out.", "known_error": "It usually reads low, and it failed its check on films. For about 55 bulk oxide glasses at room temperature, it gave a median 0.8 of the measured value, and 0.65 to 1.1 for eight in ten. About a quarter of those were measured as diffusivities, which we multiplied by our own heat capacities. For 19 oxide and nitride films the median was 0.8 too, but that range was 0.5 to 1.6, and it predicted the changes between one laboratory's films no better than assuming none. In–Zn and In–Ga–Zn oxides read 0.45 to 0.75, and no oxide of Hf or Zr could be checked. Other temperatures are nearly unchecked, and the cold values can be much lower still, as Si₃N₄'s was at 100 K.", "at_300_k_w_per_m_k": 0.669, "along_x_y_and_z_at_300_k_w_per_m_k": [0.658, 0.682, 0.669], "by_temperature_w_per_m_k": {"100 K": 0.379, "150 K": 0.497, "200 K": 0.578, "250 K": 0.632, "300 K": 0.669, "400 K": 0.715, "500 K": 0.739, "600 K": 0.754}}, "dielectric_response": {"method": "Perturbation theory in r²SCAN+rVV10 by our DFT code, on a shifted 2×2×2 mesh, with the ions' part from the harmonic modes at Γ. One soft mode can dominate that part in a cell.", "known_error": "These weren't themselves checked against measurements. In 356 oxide cells both constants were a median 2% above those of a method in VASP, whose static constant erred by about 25% against measured oxides. That one was 1.6 to 1.8 times too high for five of nine films with much La or Zr, and only 0.4 to 0.6 of the four highest measured constants, those of Nb₂O₅, SrTa₂O₆, LaLuO₃ and a bismuth borate.", "electronic_dielectric_constant": 3.82, "static_dielectric_constant": 21.0, "mean_born_charges_e": {"La": 4.07, "O": -2.37, "Si": 3.09, "Zr": 4.59}}, "notes_on_the_results": {"remarks": ["1 of the 6 melts showed Bragg peaks at first, and ended amorphous only when cooled again, faster."]}, "run_times": ["r²SCAN+rVV10 relaxation, perturbation theory with a field and Allen–Feldman sums in our DFT code (96 atoms): 640 s on 16 vCPUs (AMD EPYC)."]}